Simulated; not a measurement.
{"series": "Ions by the loss of acac from InMeₙ(acac), in the gas", "what_changes": "the number of Me ligands, n", "about": "These values are gathered from the members' own records, and the series may have further members that aren't given here. A pair of members is compared in the methods that have both. The methods disagree on it if two put it in opposite orders, each by more than any stated margin, and it's otherwise too close to tell if one is within that margin. Signs are counted likewise. A percentage is null where the mean size is within the margin. Agreement between methods doesn't show that they're right.", "quantities": [{"quantity": "the threshold at 0 K of dissociative attachment, with the electron on what is lost, in eV", "methods_and_checks": ["A threshold is the least energy that an electron has to bring for the parts at rest, with no barrier or resonance calculated, and a negative one means that the step gives out energy. Single points in PySCF, in a triple-zeta basis with diffuse functions (quadruple zeta for CCSD(T)), on ωB97X-D3(BJ) structures, with a shared spin–orbit shift and, unless the value is vertical, zero-point energy. A member may never have been made. Each ion has the lowest form that any start reached. Other isomers weren't searched for, and may lie lower. Thresholds of attachment aren't checked against measurements."], "members": [{"member": "e⁻ + In(acac) → In + acac⁻", "ωB97M-V": 1.13, "PBE0-D3(BJ)": 1.1, "r²SCAN-D4": 1.16, "B2GP-PLYP-D3(BJ)": 1.23, "CCSD(T)": 1.13}, {"member": "e⁻ + InMe(acac) → InMe + acac⁻", "ωB97M-V": -0.34, "PBE0-D3(BJ)": -0.31, "r²SCAN-D4": -0.15, "B2GP-PLYP-D3(BJ)": -0.33}, {"member": "e⁻ + InMe2(acac) → InMe2 + acac⁻", "ωB97M-V": 1.4, "PBE0-D3(BJ)": 1.29, "r²SCAN-D4": 1.3, "B2GP-PLYP-D3(BJ)": 1.43}], "agreement": {"margin": 0.05, "all methods": {"on_each_member's_sign": {"agree": 3, "disagree": 0}, "on_each_pair's_order": {"agree": 3, "disagree": 0}}, "PBE0-D3(BJ) against ωB97M-V": {"on_each_member's_sign": {"agree": 3, "disagree": 0}, "on_each_pair's_order": {"agree": 3, "disagree": 0}, "mean_difference": -0.0367, "mean_absolute_difference_as_percent_of_the_mean_size": 5.9, "mean_absolute_difference_in_changes_between_members_as_percent_of_their_mean_size": 8.0}, "r²SCAN-D4 against ωB97M-V": {"on_each_member's_sign": {"agree": 3, "disagree": 0}, "on_each_pair's_order": {"agree": 3, "disagree": 0}, "mean_difference": 0.04, "mean_absolute_difference_as_percent_of_the_mean_size": 11.1, "mean_absolute_difference_in_changes_between_members_as_percent_of_their_mean_size": 16.7}, "B2GP-PLYP-D3(BJ) against ωB97M-V": {"on_each_member's_sign": {"agree": 3, "disagree": 0}, "on_each_pair's_order": {"agree": 3, "disagree": 0}, "mean_difference": 0.0467, "mean_absolute_difference_as_percent_of_the_mean_size": 4.9, "mean_absolute_difference_in_changes_between_members_as_percent_of_their_mean_size": 5.2}}}, {"quantity": "the threshold at 0 K of dissociative ionisation, in eV", "methods_and_checks": ["A threshold is the least energy that an electron has to bring for the parts at rest, with no barrier or resonance calculated, and a negative one means that the step gives out energy. Single points in PySCF, in a triple-zeta basis with diffuse functions (quadruple zeta for CCSD(T)), on ωB97X-D3(BJ) structures, with a shared spin–orbit shift and, unless the value is vertical, zero-point energy. A member may never have been made. Each ion has the lowest form that any start reached. Other isomers weren't searched for, and may lie lower. The check that follows covers only the members that are marked as within it. On 16 measured thresholds of dissociative ionisation (of halomethanes, three hydrides and three carbonyls), ωB97M-V is off by a mean of 0.25 eV (2.1%), which passes the limit of 3% that was set beforehand, as do its trends."], "members": [{"member": "e⁻ + In(acac) → In⁺ + acac + 2 e⁻", "ωB97M-V": 9.61, "PBE0-D3(BJ)": 9.61, "r²SCAN-D4": 9.78, "B2GP-PLYP-D3(BJ)": 9.77, "CCSD(T)": 9.64}, {"member": "e⁻ + InMe(acac) → InMe⁺ + acac + 2 e⁻", "ωB97M-V": 9.78, "PBE0-D3(BJ)": 9.67, "r²SCAN-D4": 9.81, "B2GP-PLYP-D3(BJ)": 9.8}, {"member": "e⁻ + InMe2(acac) → InMe2⁺ + acac + 2 e⁻", "ωB97M-V": 9.93, "PBE0-D3(BJ)": 9.79, "r²SCAN-D4": 9.91, "B2GP-PLYP-D3(BJ)": 10.02}], "agreement": {"margin": 0.05, "all methods": {"on_each_member's_sign": {"agree": 3, "disagree": 0}, "on_each_pair's_order": {"agree": 2, "disagree": 0, "too_close_to_tell": 1}}, "PBE0-D3(BJ) against ωB97M-V": {"on_each_member's_sign": {"agree": 3, "disagree": 0}, "on_each_pair's_order": {"agree": 3, "disagree": 0}, "mean_difference": -0.0833, "mean_absolute_difference_as_percent_of_the_mean_size": 0.9, "mean_absolute_difference_in_changes_between_members_as_percent_of_their_mean_size": 43.8}, "r²SCAN-D4 against ωB97M-V": {"on_each_member's_sign": {"agree": 3, "disagree": 0}, "on_each_pair's_order": {"agree": 2, "disagree": 0, "too_close_to_tell": 1}, "mean_difference": 0.06, "mean_absolute_difference_as_percent_of_the_mean_size": 0.8, "mean_absolute_difference_in_changes_between_members_as_percent_of_their_mean_size": 59.4}, "B2GP-PLYP-D3(BJ) against ωB97M-V": {"on_each_member's_sign": {"agree": 3, "disagree": 0}, "on_each_pair's_order": {"agree": 2, "disagree": 0, "too_close_to_tell": 1}, "mean_difference": 0.09, "mean_absolute_difference_as_percent_of_the_mean_size": 0.9, "mean_absolute_difference_in_changes_between_members_as_percent_of_their_mean_size": 43.7}}}, {"quantity": "the threshold at 0 K of dissociative attachment, with the electron on what remains, in eV", "methods_and_checks": ["A threshold is the least energy that an electron has to bring for the parts at rest, with no barrier or resonance calculated, and a negative one means that the step gives out energy. Single points in PySCF, in a triple-zeta basis with diffuse functions (quadruple zeta for CCSD(T)), on ωB97X-D3(BJ) structures, with a shared spin–orbit shift and, unless the value is vertical, zero-point energy. A member may never have been made. Each ion has the lowest form that any start reached. Other isomers weren't searched for, and may lie lower. Thresholds of attachment aren't checked against measurements."], "members": [{"member": "e⁻ + In(acac) → In⁻ + acac", "note": "One determinant may give only part of the spin–orbit lowering of the free In⁻, so thresholds that produce it may be too high.", "ωB97M-V": 3.6, "PBE0-D3(BJ)": 3.41, "r²SCAN-D4": 3.42, "B2GP-PLYP-D3(BJ)": 3.8, "CCSD(T)": 3.58}, {"member": "e⁻ + InMe(acac) → InMe⁻ + acac", "ωB97M-V": 2.27, "PBE0-D3(BJ)": 2.16, "r²SCAN-D4": 2.25, "B2GP-PLYP-D3(BJ)": 2.37}, {"member": "e⁻ + InMe2(acac) → InMe2⁻ + acac", "ωB97M-V": 2.89, "PBE0-D3(BJ)": 2.83, "r²SCAN-D4": 2.84, "B2GP-PLYP-D3(BJ)": 3.0}], "agreement": {"margin": 0.05, "all methods": {"on_each_member's_sign": {"agree": 3, "disagree": 0}, "on_each_pair's_order": {"agree": 3, "disagree": 0}}, "PBE0-D3(BJ) against ωB97M-V": {"on_each_member's_sign": {"agree": 3, "disagree": 0}, "on_each_pair's_order": {"agree": 3, "disagree": 0}, "mean_difference": -0.12, "mean_absolute_difference_as_percent_of_the_mean_size": 4.1, "mean_absolute_difference_in_changes_between_members_as_percent_of_their_mean_size": 9.8}, "r²SCAN-D4 against ωB97M-V": {"on_each_member's_sign": {"agree": 3, "disagree": 0}, "on_each_pair's_order": {"agree": 3, "disagree": 0}, "mean_difference": -0.0833, "mean_absolute_difference_as_percent_of_the_mean_size": 2.9, "mean_absolute_difference_in_changes_between_members_as_percent_of_their_mean_size": 12.0}, "B2GP-PLYP-D3(BJ) against ωB97M-V": {"on_each_member's_sign": {"agree": 3, "disagree": 0}, "on_each_pair's_order": {"agree": 3, "disagree": 0}, "mean_difference": 0.137, "mean_absolute_difference_as_percent_of_the_mean_size": 4.7, "mean_absolute_difference_in_changes_between_members_as_percent_of_their_mean_size": 7.5}}}]}